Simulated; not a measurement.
{"formula": "EuZn2P2", "space_group": "P-3m1", "property": "sound speeds, the Debye temperature, and rough estimates of the thermal conductivity", "method": {"name": "Christoffel's equation for sound, starting from the crystal as relaxed in PBEsol", "program": "dft", "run_in": "PBEsol", "by_quantity": ["Debye temperature, longitudinal speed of sound, transverse speed of sound: PBEsol, from the elastic constants"], "in_general": "The elastic constants, from strained cells in the ground state's own method, give the speeds and the Debye temperature. Cahill's model gives the conductivity of a glass, and Slack's formula a rough one for the crystal, with no scattering calculated and the anharmonicity guessed from Poisson's ratio. In our test on 51 measured crystals, with r²SCAN's elastic constants, Slack's was typically off by a factor of 2.6, either way. The ground state's own program gives the stresses. Our own scripts fit the elastic constants to them, and apply the published formulas."}, "structure": {"cell": {"a": 4.019, "c": 6.723}, "sites": [["Eu", "1a", 0, 0, 0], ["Zn", "2d", "1/3", "2/3", 0.3641], ["P", "2d", "1/3", "2/3", 0.735]], "relaxed_in": "PBEsol", "starting_structure": "a calculated one from the Materials Project"}, "values": {"longitudinal_sound_speed_of_a_polycrystal_in_km/s": 4.73, "shear_sound_speed_of_a_polycrystal_in_km/s": 2.72, "Debye_mean_of_the_sound_speeds_in_km/s": 3.01, "highest_sound_speed_in_any_direction_in_km/s": 5.08, "lowest_sound_speed_in_any_direction_in_km/s": 2.38, "acoustic_impedance_of_a_polycrystal_in_MRayl": 28.8, "Debye_temperature_from_the_elastic_constants_in_K": 336, "least_lattice_thermal_conductivity_at_300_K_by_Cahill's_model_in_W/(m_K)": 0.74, "lattice_thermal_conductivity_at_300_K_by_Slack's_formula_in_W/(m_K)": null}, "notes_on_the_results": {"notes": ["Sound, from the elastic constants by the DFT code's PBEsol: in a polycrystal 4.73 km/s lengthwise and 2.72 in shear, from a bulk modulus of 76.0 GPa, a shear modulus of 45.1 GPa and a density of 6.09 g/cm³. Its acoustic impedance is 28.8 MRayl.", "The three waves' speeds in km/s are 4.99, 3.13 and 2.38 along a; 4.51, 2.55 and 2.55 along c. Over all directions they range from 2.38 to 5.08.", "Debye temperature: 336 K, from a mean speed of 3.01 km/s, which is over the single crystal's directions and weights the slowest waves most.", "Cahill's model gives 0.74 W/(m K) at 300 K for the conductivity that its lattice would have as a glass, which is roughly the least that it could have.", "In PBEsol it is a metal, whose electrons carry and scatter heat, so Slack's estimate is left out."]}, "run_times": {"this_calculation": ["PBEsol relaxation in a fixed cell for the elastic constants, 5 runs (5 atoms, 2,890 k-points, spin-polarised): from 28 s (3 steps) to 4.2 min (5 steps) on 16 vCPUs, summing to 11 min."]}}